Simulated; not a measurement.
{"formula": "Ta2Co3Zn2", "space_group": "R-3m", "property": "orbital make-up of the electronic states", "method": {"name": "r²SCAN, with Löwdin's projections of the states", "program": "our DFT code", "known_error": "In our tests on 61 crystals, our DFT code and VASP agreed within 0.05 eV on a centre and 1 point on a share nine times in ten, but another choice of orbitals often changes a share by 10 to 60% of itself, and typically moves a centre by 0.1 eV, or by 0.3 for an early metal's d and 0.7 for a metal's p."}, "notes": ["Our DFT code projects the states on free atoms' orbitals, made orthogonal by Löwdin's method, and our own script averages over energy, so counts and shares are approximate.", "A shell's centre is the mean energy of the middle 80% of its filled states, over all its element's atoms, and its marks are the means around their 10% and 90% points. Its count includes its share of the bonds, so a formally empty shell has one too.", "In our tests against measurement (in arXiv:1505.05245 and arXiv:2007.11150), r²SCAN put the d states of Zn and Cd 1.6 to 3.2 eV too high.", "Energies are from the Fermi level, and states are counted down to −12 eV, or −17 for Ta 5d and Zn 3d. A shell may have gaps between its marks, so its centre is a mean and needn't be a level. Weight in a distant band can pull a mark far out, and the centre too.", "Densities of states are of both spins, and are converged to about 5%, except beside narrow peaks and in dips. Those at the Fermi level are averaged over about 0.1 eV, so beside a steep edge they take in its tail.", "The rest of the states lies in shells that aren't named, such as most elements' outer s, or in no orbital, as between the atoms. Most metals' empty p shells aren't projected on, so their neighbours' counts and shares take in part of that weight.", "These states are calculated without spin–orbit coupling, which would split Ta 5d.", "The remaining notes are on the crystal's structure and ground state.", "r²SCAN puts the magnetic metals Cr, Fe and Co too low in energy beside many of their compounds, so one that has been made can seem unstable, most of all where that element is among its competing phases.", "r²SCAN can give a metal moments that are too large, or that the real one lacks, and can choose the wrong order."], "values": {"filled_shells": {"Ta 5d": {"electrons_per_atom": 4.2, "centre_eV": -2.89, "lower_mark_eV": -5.3, "upper_mark_eV": -0.8}, "Co 3d": {"electrons_per_atom": 7.9, "centre_eV": -2.11, "lower_mark_eV": -3.9, "upper_mark_eV": -0.9}, "Zn 3d": {"electrons_per_atom": 9.9, "centre_eV": -7.3, "lower_mark_eV": -7.6, "upper_mark_eV": -6.8}}, "states_at_the_fermi_level_per_eV_per_atom": 0.36, "mean_states_per_eV_per_atom_in_ranges_from_the_fermi_level": {"−1.5 to 0 eV": 0.98, "−0.3 to 0 eV": 0.48, "0 to 0.3 eV": 0.3, "0 to 1.5 eV": 0.5}, "shares_at_the_fermi_level_percent": {"Co 3d": 44, "Ta 5d": 30, "Zn 3d": 1, "the rest": 25}, "states_at_the_fermi_level_per_eV_per_atom_of_its_element": {"Ta 5d": 0.38, "Co 3d": 0.37, "Zn 3d": 0.01}}, "structure": {"cell": {"a": 4.214, "c": 19.042}, "sites": [["Ta", "6c", 0, 0, 0.3869], ["Co", "3a", 0, 0, 0], ["Co", "6c", 0, 0, 0.2596], ["Zn", "6c", 0, 0, 0.1325]], "relaxed_in": "r²SCAN", "starting_structure": "a calculated one from the Alexandria database"}, "ground_state": {"method": "r²SCAN", "program": "our DFT code", "energy_above_hull_meV_per_atom": 123, "magnetic_order": "antiferromagnetic"}, "notes_on_the_results": {"notes": ["Within 1.5 eV of the Fermi level the density of states, per eV and atom and averaged over about 0.1 eV, is highest (2.01) at the lower end of that range. Within 1.5 eV of the Fermi level it is lowest (0.25) at +1.10 eV."]}, "run_times": {"this_property": ["Our DFT code, r²SCAN single point with density of states (14 atoms, 10×10×10 k-mesh, 18×18×18 k-mesh for the density of states, spin-polarised): 1.9 min on 16 vCPUs (AMD EPYC)."]}}